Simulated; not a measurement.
{"formula": "BiFeO3", "space_group": "R3c", "property": "shifts of the vibrations at Γ with pressure", "method": {"name": "harmonic modes at Γ, from force constants by displacements in r²SCAN+U, in cells with 2% less and more volume, with the shape and atoms relaxed, in the same magnetic order", "program": "The DFT code, with our own scripts for the modes and their slopes", "known_error": "We haven't tested a magnet's slopes against measurement, but in 14 insulators without moments, half of 62 measured slopes, all under 10 cm⁻¹ per GPa, were met within 0.4."}, "notes": ["A Grüneisen parameter is −d ln ν/d ln V, and a slope is that times the frequency over the bulk modulus, both at zero pressure and 0 K.", "In our tests, two codes' Grüneisen parameters differed by up to 0.15 for lines above 170 cm⁻¹, and mostly by up to 0.4 for those from 90 to 150, and none under 90 was compared. For a line near 90 cm⁻¹ that pressure softens fast, they were −5.9 and −4.4.", "Polar modes are taken at their transverse frequencies.", "The vibrations are calculated without spin–orbit coupling, which can shift them with such heavy atoms.", "The remaining notes are on the crystal's structure and ground state.", "In our tests on oxides, the gap in r²SCAN with a U missed measured ones by 0.5 eV on average, and was about as often too wide as too narrow.", "r²SCAN+U can choose the wrong magnetic order, or give one to a crystal that really has none."], "values": {"highest_mode_slope_cm-1_per_GPa": 5.4, "highest_mode_gruneisen_parameter": 0.89, "least_gruneisen_parameter_of_modes_from_50_cm-1": -0.73, "modes": [{"frequency_cm-1": 80, "symmetry": "E", "allowed_in": "Raman and infrared", "gruneisen_parameter": 2.5, "slope_cm-1_per_GPa": 1.9, "kinetic_energy_and_motion": "Bi 89%"}, {"frequency_cm-1": 157, "symmetry": "A1", "allowed_in": "Raman and infrared", "gruneisen_parameter": 1.6, "slope_cm-1_per_GPa": 2.4, "kinetic_energy_and_motion": "O 46%, Fe 30%, Bi 24%"}, {"frequency_cm-1": 234, "symmetry": "A1", "allowed_in": "Raman and infrared", "gruneisen_parameter": 2.51, "slope_cm-1_per_GPa": 5.5, "kinetic_energy_and_motion": "O 65%, Fe 27%"}, {"frequency_cm-1": 307, "symmetry": "A1", "allowed_in": "Raman and infrared", "gruneisen_parameter": 0.3, "slope_cm-1_per_GPa": 0.8, "kinetic_energy_and_motion": "O 75%, Fe 23%; stretches Fe–O"}, {"frequency_cm-1": 348, "symmetry": "E", "allowed_in": "Raman and infrared", "gruneisen_parameter": -0.73, "slope_cm-1_per_GPa": -2.4, "kinetic_energy_and_motion": "O 97%"}, {"frequency_cm-1": 374, "symmetry": "E", "allowed_in": "Raman and infrared", "gruneisen_parameter": 0.06, "slope_cm-1_per_GPa": 0.2, "kinetic_energy_and_motion": "O 97%"}, {"frequency_cm-1": 435, "symmetry": "E", "allowed_in": "Raman and infrared", "gruneisen_parameter": 1.32, "slope_cm-1_per_GPa": 5.3, "kinetic_energy_and_motion": "O 85%, Fe 15%; stretches Fe–O"}, {"frequency_cm-1": 510, "symmetry": "E", "allowed_in": "Raman and infrared", "gruneisen_parameter": 1.66, "slope_cm-1_per_GPa": 7.9, "kinetic_energy_and_motion": "O 96%; stretches Fe–O"}, {"frequency_cm-1": 536, "symmetry": "A1", "allowed_in": "Raman and infrared", "gruneisen_parameter": 0.43, "slope_cm-1_per_GPa": 2.2, "kinetic_energy_and_motion": "O 98%; stretches Fe–O"}, {"frequency_cm-1": 654, "symmetry": "A2", "allowed_in": "neither Raman nor infrared", "gruneisen_parameter": 0.89, "slope_cm-1_per_GPa": 5.4, "kinetic_energy_and_motion": "O 99%; stretches Fe–O"}], "other_modes_as_cm-1_and_gruneisen_parameter": [[112, 0.8], [137, 0.5], [247, 0.85], [266, 1.22], [273, 1.97], [277, 0.83], [304, 1.18], [472, -0.43]], "bulk_modulus_GPa": 107, "percent_change_of_axes_for_1_percent_of_volume": {"a": 0.23, "c": 0.53}}, "measured": ["Measured: bulk modulus 100 GPa (powder, synchrotron XRD in a diamond anvil cell at room temperature)."], "structure": {"cell": {"a": 5.586, "c": 13.906}, "sites": [["Bi", "6a", 0, 0, 0], ["Fe", "6a", 0, 0, 0.2207], ["O", "18b", 0.1094, 0.352, 0.2854]], "relaxed_in": "r²SCAN+U (U = 2.5 eV on Fe)", "starting_structure": "a measured one from the Crystallography Open Database"}, "ground_state": {"method": "r²SCAN+U", "program": "dft", "energy_above_hull_meV_per_atom": 4, "magnetic_order": "antiferromagnetic"}, "notes_on_the_results": {"notes": ["A separate calculation of its harmonic spectrum, by frozen waves, found no imaginary mode at its own wavevectors."]}, "run_times": {"this_property": ["r²SCAN+U relaxation in a fixed cell, 5 runs (10 atoms, 7×7×7 k-mesh, spin-polarised): from 29 s (1 step) to 1.8 min (7 steps) on 16 vCPUs, summing to 5.3 min.", "r²SCAN+U finite-difference Γ-point phonons with their ground state, 3 runs (10 atoms, 5×5×5 k-mesh, spin-polarised): 2.4 to 4.3 min each on 16 vCPUs, summing to 10 min.", "Together these used 4.1 vCPU-hours."]}}